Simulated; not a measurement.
{"formula": "Ca3GaO", "space_group": "Pm-3m", "property": "relaxed structure and formation energy", "method": {"name": "r²SCAN", "program": "dft", "known_error": "On compounds other than oxides and halides in our tests, it missed measured formation enthalpies by 0.06 eV per atom and volumes by 1.6% on average. Its competing phases and elements may have used one too. Put on one zero, their energies agreed within 0.13 meV per atom in nine of ten, but about one magnetic run in fifty ended in another state."}, "notes": ["A learned potential took the relaxation's first steps, and DFT finished it. No distortion of lower symmetry was looked for, except any that an order of spins or orbitals brings, so the crystal may be unstable against one.", "The hull is built from a list of measured and predicted phases of these elements, in the same method. Most of those were relaxed by a learned potential and then loosely by DFT, which in a few left the potential's cell as it was.", "The states at the Fermi level are averaged over about 0.1 eV.", "The formation energy is relative to fcc Ca, α-Ga and O₂ molecules.", "Our list of phases has no other structure of this formula, so none was compared.", "r²SCAN can give a metal moments that are too large, or that the real one lacks, and can choose the wrong order."], "caution": "Some of these results are doubtful; see the notes after them.", "values": {"formation_energy_eV_per_atom": -1.517, "energy_above_hull_meV_per_atom": 14, "cohesive_energy_eV_per_atom": 3.9, "band_gap_eV": 0.0, "states_at_fermi_level_per_eV_per_atom": 0.31, "unenhanced_sommerfeld_coefficient_mJ_per_K2_per_mol_of_atoms": 0.73, "density_g_per_cm3": 3.15, "volume_Å3_per_atom": 21.74, "magnetic_order": "antiferromagnetic", "kind_of_order_is_decided_in_this_method": true, "net_moment_μB_per_formula_unit": 0.0, "dimensions_of_bonding": 3, "is_polar": false, "nearest_neighbours_Å": {"Ca–O": 2.39, "Ca–Ga": 3.37}, "neighbours": {"Ca": "2 O at 2.39 Å (180° apart), 8 Ca at 3.37 Å and 4 Ga at 3.37 Å", "Ga": "12 Ca at 3.37 Å [cuboctahedron]", "O": "6 Ca at 2.39 Å [OCa₆ octahedron]"}, "lowest_mixture_of_other_formulas": [{"formula": "Ca28Ga11", "space_group": "Imm2", "share_of_atoms": 0.433, "formation_energy_eV_per_atom": -0.362, "structure_is_from": "the Materials Project"}, {"formula": "CaO", "space_group": "Fm-3m", "share_of_atoms": 0.4, "formation_energy_eV_per_atom": -3.219, "structure_is_from": "the Materials Project"}, {"formula": "Ca8Ga7", "space_group": "P2_13", "share_of_atoms": 0.167, "formation_energy_eV_per_atom": -0.519, "structure_is_by_analogy": true}], "energy_above_that_mixture_meV_per_atom": 14}, "structure": {"cell": {"a": 4.772}, "sites": [["Ca", "3c", 0, 0.5, 0.5], ["Ga", "1a", 0, 0, 0], ["O", "1b", 0.5, 0.5, 0.5]], "relaxed_in": "r²SCAN", "before_relaxation": {"source": "a calculated one, made by putting other elements into a structure from the Materials Project or the Crystallography Open Database and relaxing it with the learned potential PET-OMat", "space_group": "Pm-3m", "cell": {"a": 4.801}, "sites": [["Ca", "3c", 0, 0.5, 0.5], ["Ga", "1a", 0, 0, 0], ["O", "1b", 0.5, 0.5, 0.5]]}}, "notes_on_the_results": {"notes": ["The relaxed crystal is itself among the listed phases, one from Alexandria.", "In its magnetic order, a distortion strains the crystal by up to 1.7%, which is averaged out in the structure that is given."]}, "run_times": {"relaxation_and_ground_state": ["r²SCAN single point, 11 runs: from 5 s (5 atoms, 500 k-points, light settings) to 13 s (5 atoms, 864 k-points, spin-polarised) on 4 vCPUs (AMD EPYC), summing to 87 s.", "r²SCAN single point, 2 runs (20 atoms, 128 k-points, spin-polarised, light settings): 13 to 20 s each on 16 vCPUs (AMD EPYC).", "r²SCAN relaxation (5 atoms, 500 k-points, spin-polarised, 4 steps): 9 s on 4 vCPUs (AMD EPYC).", "r²SCAN relaxation, 3 runs (20 atoms, spin-polarised): from 19 s (98 k-points, 5 steps) to 23 s (256 k-points, 2 steps) on 16 vCPUs (AMD EPYC), summing to 63 s.", "r²SCAN single point with band energies (20 atoms, 256 k-points, bands at 75 k-points, spin-polarised): 46 s on 16 vCPUs (AMD EPYC).", "Together these used 44 vCPU-minutes."]}}